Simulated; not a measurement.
{"formula": "SrTe2O6", "space_group": "P312", "property": "Bader charges", "method": {"name": "r²SCAN, with Bader's analysis of the density", "program": "our DFT code", "known_error": "In our tests on over 100 crystals, our DFT code's and VASP's mean charges of an element differed by 0.01 e in the median, and by about 0.3 e at most, in perchlorates, where our DFT code's match a calculation with all the electrons."}, "notes": ["Sites are numbered by element in the order of the structure's list, and are given only where an element's atoms differ by 0.05 e or more.", "A Bader charge is not an oxidation state: in a salt it's usually smaller, and in an alloy it also counts how the atoms share the space.", "Our own script averages the atoms' charges, and gives any maximum of the density on a bond between two like atoms of a non-metal or metalloid to those atoms.", "The values leave out spin–orbit coupling.", "The remaining notes are on the crystal's structure and ground state.", "The gap in r²SCAN is typically 20 to 30% too narrow, by our tests."], "caution": "The crystal's structure or ground state is in some doubt; see the notes after the results.", "structure": {"cell": {"a": 5.53, "c": 5.237}, "sites": [["Sr", "1a", 0, 0, 0], ["Te", "1d", "1/3", "2/3", 0.5], ["Te", "1f", "2/3", "1/3", 0.5], ["O", "6l", 0.0334, 0.3884, 0.7085]], "relaxed_in": "r²SCAN", "starting_structure": "a calculated one from the Open Quantum Materials Database"}, "values": {"mean_charges_e": {"Sr": 1.71, "Te": 2.88, "O": -1.24}, "charges_of_unlike_sites_e": {"Te1": 3.4, "Te2": 2.35}, "mean_basin_volumes_Å3": {"Sr": 18.2, "Te": 11.9, "O": 16.1}}, "ground_state": {"method": "r²SCAN", "program": "our DFT code", "energy_above_hull_meV_per_atom": 119, "magnetic_order": "none"}, "notes_on_the_results": {"notes": ["The remaining notes are on the crystal's structure and ground state.", "Another structure of this formula, one built by analogy with a form of BaTe₂O₆, in space group Cmcm, lies 58 meV per atom below the crystal."]}, "run_times": {"this_property": ["Our DFT code, r²SCAN single point with Bader charges (9 atoms, 7×7×7 k-mesh): 15 s on 4 vCPUs (AMD EPYC)."]}}